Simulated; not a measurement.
{"pair": "Mo–Hg", "atomic_numbers": [42, 80], "series": ["Short-range repulsion between Mo and another atom", "Short-range repulsion between Hg and another atom"], "about": "The energy of two neutral atoms as they're pushed together, over that of the separate atoms in the same method. It sets how an ion scatters and slows in plasma etching, sputtering and implantation. Each value is that of the lowest electronic state found with the nuclei at rest. A real collision can be too fast to stay in that state, and can eject electrons, and in a solid the neighbours change the last few eV.", "method": "All-electron calculations in PySCF, spin-unrestricted, with scalar relativity (spin-free X2C), Gaussian nuclei, density fitting and no spin–orbit coupling. The basis is Dyall's uncontracted all-electron triple-zeta one, to which we added even-tempered diffuse functions, and d and f functions in its gaps. It has no counterpoise correction. Of the functionals, r²SCAN is the main one, and only ωB97M-V has a term for dispersion.", "search": "At each distance r²SCAN searched the spins and the numbers of filled σ, π, δ and φ orbitals, in the like double-zeta basis, with real orbitals and the symmetry C2v. It moved one electron at a time, tried the neighbouring distances' configurations and orbitals, and tried opposite spins on the two atoms. The other methods ranked up to twelve of its configurations within 2 eV of its lowest, in that basis. Its own lowest few and each of theirs were then run in the triple-zeta basis, where each method gives its lowest. They all start from r²SCAN's orbitals, so they can miss a state that it puts higher or lacks, as where Hartree–Fock would part the two spins further, or slide into another of the same symmetry. No solution's stability was tested, so one may be a saddle point, and too high. For each free atom, up to eight within 2 eV were run in every method. A d-block atom was also run from every high-spin filling of its s and d orbitals, and of their hybrids. Under about 100 eV, Hartree–Fock then made a like search of its own for the pair, and gives the lower of its two results. MP2 and CCSD(T) weren't run on that search's states.", "correlated_methods": "CCSD(T) is unrestricted MP2 in the triple-zeta basis, plus the difference between CCSD(T) and MP2 in the double-zeta one, without its highest empty orbitals. For the pair it's the lowest over the configurations that are lowest in r²SCAN, ωB97M-V or MP2. A run with an amplitude over 0.6 has broken down, and isn't counted, for the pair or for an atom. CCSD(T) also needs the same Hartree–Fock determinant in both bases. So under 100 eV it isn't given where a jump in the difference between their MP2 correlation energies suggests otherwise, as at about 0.2% of points. MP2 and CCSD(T) correlate the outer 24 of the 122 electrons, and are given only at distances where a gap still lies between those and the rest. In MP2 tests of four heavy pairs that freeze shallow shells, that raised the repulsion by up to 4% at 20 to 110 eV, and by up to 16% at a few eV.", "formulas": "ZBL, Kr–C and Molière aren't calculations of this pair. They're the general screened Coulomb formulas that simulators of sputtering and implantation use, with the last two on Firsov's screening length, as in SDTrimSP's manual (Mutzke et al., report IPP 2019-02).", "numerical_checks": "A sample of 89 pairs was searched again, about twice as widely. Atoms with open d shells are the hardest to search, and there is one such atom in 39 of those pairs, and two in 14. Of the sample's 1845 distances, the second search was over 0.05 eV lower at 5 (at worst by 0.08 eV, for Mg–La at 2.2 Å, or 4% of its energy of 2.11 eV), and the first at 4 (at worst by 0.12 eV, for Br–Zr at 2 Å, or 7.1% of its energy of -1.67 eV). At 24 test geometries of 12 pairs, a much finer grid, exact integrals on the same density, and dropping fewer nearly dependent functions each moved r²SCAN's repulsion by at most 0.004 eV, and at most 0.7%.", "lab_check": "This sort of pair hasn't been checked against measurements, which we have only for pairs of noble gases. Pairs of noble gases missed our check against 26 curves of 14 pairs, which were fitted to the scattering of fast beams between 1954 and 1974, and mostly come from one review (Leonas, Sov. Phys. Usp. 15, 266 (1973)). At the middles of those curves, from 0.4 to 78 eV, r²SCAN's closest approach is off by a mean 5.4% (the mark was 5%, the signed mean is +3.7% and the worst 13%), CCSD(T)'s by 5.4% and the ZBL formula's by 9.7%. In its changes between pairs, of a mean 0.61 Å, r²SCAN is off by 21% (the mark was a third), with the right sign in 219 of the 222 over 0.1 Å.", "free_atoms_in_r²SCAN": {"Mo": {"spin": 6, "highest_filled_level_eV": -4.82}, "Hg": {"spin": 0, "highest_filled_level_eV": -7.01}}, "energies_eV": [{"distance_Å": 0.4, "r²SCAN": 7688.8, "LDA": 7666.5, "PBE0": 7683.2, "ωB97M-V": 7687.6, "Hartree–Fock": 7702.5, "ZBL": 8293.2, "Kr–C": 7281.0, "Molière": 8774.1}, {"distance_Å": 0.45, "r²SCAN": 5361.8, "LDA": 5344.5, "PBE0": 5357.5, "ωB97M-V": 5360.8, "Hartree–Fock": 5370.6, "ZBL": 5851.8, "Kr–C": 5076.2, "Molière": 6357.7}, {"distance_Å": 0.5, "r²SCAN": 3823.6, "LDA": 3809.4, "PBE0": 3820.2, "ωB97M-V": 3822.5, "Hartree–Fock": 3830.4, "ZBL": 4224.0, "Kr–C": 3619.1, "Molière": 4676.7}, {"distance_Å": 0.6, "r²SCAN": 2098.1, "LDA": 2087.6, "PBE0": 2096.0, "ωB97M-V": 2097.5, "Hartree–Fock": 2104.8, "ZBL": 2319.9, "Kr–C": 1939.9, "Molière": 2613.4}, {"distance_Å": 0.7, "r²SCAN": 1223.6, "LDA": 1215.0, "PBE0": 1221.9, "ωB97M-V": 1223.0, "Hartree–Fock": 1229.3, "ZBL": 1343.3, "Kr–C": 1096.5, "Molière": 1505.1}, {"distance_Å": 0.8, "r²SCAN": 726.7, "LDA": 720.0, "PBE0": 725.4, "ωB97M-V": 726.1, "Hartree–Fock": 731.2, "MP2": 727.7, "CCSD(T)": 728.5, "ZBL": 809.1, "Kr–C": 643.6, "Molière": 885.4}, {"distance_Å": 0.9, "r²SCAN": 440.0, "LDA": 435.0, "PBE0": 439.1, "ωB97M-V": 439.6, "Hartree–Fock": 443.5, "MP2": 440.4, "CCSD(T)": 441.2, "ZBL": 502.9, "Kr–C": 388.2, "Molière": 529.2}, {"distance_Å": 1.0, "r²SCAN": 273.7, "LDA": 269.6, "PBE0": 273.0, "ωB97M-V": 273.2, "Hartree–Fock": 276.9, "MP2": 273.7, "CCSD(T)": 274.5, "ZBL": 321.0, "Kr–C": 238.8, "Molière": 320.3}, {"distance_Å": 1.1, "r²SCAN": 174.8, "LDA": 171.2, "PBE0": 174.2, "ωB97M-V": 174.2, "Hartree–Fock": 178.0, "MP2": 174.5, "CCSD(T)": 175.4, "ZBL": 209.8, "Kr–C": 149.1, "Molière": 195.8}, {"distance_Å": 1.2, "r²SCAN": 114.4, "LDA": 111.0, "PBE0": 113.8, "ωB97M-V": 113.7, "Hartree–Fock": 117.6, "MP2": 113.8, "CCSD(T)": 114.8, "ZBL": 140.0, "Kr–C": 94.17, "Molière": 120.7}, {"distance_Å": 1.3, "r²SCAN": 76.35, "LDA": 73.34, "PBE0": 76.0, "ωB97M-V": 75.75, "Hartree–Fock": 79.76, "MP2": 75.74, "CCSD(T)": 76.77, "ZBL": 95.17, "Kr–C": 59.99, "Molière": 74.92}, {"distance_Å": 1.4, "r²SCAN": 51.68, "LDA": 49.07, "PBE0": 51.57, "ωB97M-V": 51.53, "Hartree–Fock": 55.51, "MP2": 51.28, "CCSD(T)": 52.26, "ZBL": 65.83, "Kr–C": 38.49, "Molière": 46.78}, {"distance_Å": 1.5, "r²SCAN": 35.41, "LDA": 33.02, "PBE0": 35.42, "ωB97M-V": 35.49, "Hartree–Fock": 39.28, "MP2": 35.01, "CCSD(T)": 35.97, "ZBL": 46.26, "Kr–C": 24.84, "Molière": 29.36}, {"distance_Å": 1.6, "r²SCAN": 24.3, "LDA": 22.28, "PBE0": 24.51, "ωB97M-V": 24.66, "Hartree–Fock": 27.8, "MP2": 24.25, "CCSD(T)": 25.02, "ZBL": 32.96, "Kr–C": 16.11, "Molière": 18.51}, {"distance_Å": 1.8, "r²SCAN": 11.34, "LDA": 9.762, "PBE0": 11.56, "ωB97M-V": 11.69, "Hartree–Fock": 13.88, "MP2": 11.28, "CCSD(T)": 11.82, "ZBL": 17.35, "Kr–C": 6.86, "Molière": 7.442}, {"distance_Å": 2.0, "r²SCAN": 4.881, "LDA": 3.899, "PBE0": 5.095, "ωB97M-V": 5.277, "Hartree–Fock": 6.82, "MP2": 4.86, "CCSD(T)": 5.244, "ZBL": 9.486, "Kr–C": 2.958, "Molière": 3.029}, {"distance_Å": 2.2, "r²SCAN": 1.85, "LDA": 1.119, "PBE0": 2.031, "ωB97M-V": 2.166, "Hartree–Fock": 3.318, "MP2": 1.843, "CCSD(T)": 2.118, "ZBL": 5.341, "Kr–C": 1.289, "Molière": 1.245}, {"distance_Å": 2.4, "r²SCAN": 0.477, "LDA": -0.075, "PBE0": 0.623, "ωB97M-V": 0.719, "Hartree–Fock": 1.594, "MP2": 0.488, "CCSD(T)": 0.681, "ZBL": 3.073, "Kr–C": 0.566, "Molière": 0.516}, {"distance_Å": 2.6, "r²SCAN": -0.094, "LDA": -0.516, "PBE0": 0.022, "ωB97M-V": 0.092, "Hartree–Fock": 0.76, "MP2": -0.066, "CCSD(T)": 0.067, "ZBL": 1.797, "Kr–C": 0.251, "Molière": 0.215}, {"distance_Å": 2.8, "r²SCAN": -0.287, "LDA": -0.613, "PBE0": -0.196, "ωB97M-V": -0.141, "Hartree–Fock": 0.367, "MP2": -0.252, "CCSD(T)": -0.16, "ZBL": 1.063, "Kr–C": 0.112, "Molière": 0.09}], "closest_approach": {"about": "The turning point of a head-on collision with that energy in the centre-of-mass frame, by interpolating each method's energies.", "values": [{"energy_eV": 1, "distance_Å": {"r²SCAN": 2.303, "LDA": 2.214, "PBE0": 2.328, "ωB97M-V": 2.346, "Hartree–Fock": 2.526, "MP2": 2.303, "CCSD(T)": 2.339, "ZBL": 2.824, "Kr–C": 2.262, "Molière": 2.25}, "formulas'_errors_in_%_of_r²SCAN's_distance": {"ZBL": 22.6, "Kr–C": -1.8, "Molière": -2.3}, "of_the_methods_but_Hartree–Fock": {"spread_in_%_of_r²SCAN's_distance": 5.8, "against_ZBL": "all stop the atoms closer together"}}, {"energy_eV": 3, "distance_Å": {"r²SCAN": 2.105, "LDA": 2.049, "PBE0": 2.119, "ωB97M-V": 2.13, "Hartree–Fock": 2.228, "MP2": 2.104, "CCSD(T)": 2.127, "ZBL": 2.409, "Kr–C": 1.997, "Molière": 2.002}, "formulas'_errors_in_%_of_r²SCAN's_distance": {"ZBL": 14.4, "Kr–C": -5.1, "Molière": -4.9}, "of_the_methods_but_Hartree–Fock": {"spread_in_%_of_r²SCAN's_distance": 3.8, "against_ZBL": "all stop the atoms closer together"}}, {"energy_eV": 10, "distance_Å": {"r²SCAN": 1.831, "LDA": 1.794, "PBE0": 1.837, "ωB97M-V": 1.841, "Hartree–Fock": 1.893, "MP2": 1.83, "CCSD(T)": 1.843, "ZBL": 1.982, "Kr–C": 1.711, "Molière": 1.735}, "formulas'_errors_in_%_of_r²SCAN's_distance": {"ZBL": 8.2, "Kr–C": -6.6, "Molière": -5.3}, "of_the_methods_but_Hartree–Fock": {"spread_in_%_of_r²SCAN's_distance": 2.6, "against_ZBL": "all stop the atoms closer together"}}, {"energy_eV": 30, "distance_Å": {"r²SCAN": 1.544, "LDA": 1.524, "PBE0": 1.545, "ωB97M-V": 1.546, "Hartree–Fock": 1.578, "MP2": 1.542, "CCSD(T)": 1.55, "ZBL": 1.628, "Kr–C": 1.457, "Molière": 1.495}, "formulas'_errors_in_%_of_r²SCAN's_distance": {"ZBL": 5.5, "Kr–C": -5.7, "Molière": -3.2}, "of_the_methods_but_Hartree–Fock": {"spread_in_%_of_r²SCAN's_distance": 1.7, "against_ZBL": "all stop the atoms closer together"}}, {"energy_eV": 100, "distance_Å": {"r²SCAN": 1.233, "LDA": 1.225, "PBE0": 1.231, "ωB97M-V": 1.231, "Hartree–Fock": 1.241, "MP2": 1.231, "CCSD(T)": 1.234, "ZBL": 1.287, "Kr–C": 1.187, "Molière": 1.239}, "formulas'_errors_in_%_of_r²SCAN's_distance": {"ZBL": 4.4, "Kr–C": -3.7, "Molière": 0.5}, "of_the_methods_but_Hartree–Fock": {"spread_in_%_of_r²SCAN's_distance": 0.7, "against_ZBL": "all stop the atoms closer together"}}, {"energy_eV": 300, "distance_Å": {"r²SCAN": 0.98, "LDA": 0.977, "PBE0": 0.98, "ωB97M-V": 0.98, "Hartree–Fock": 0.982, "MP2": 0.98, "CCSD(T)": 0.981, "ZBL": 1.016, "Kr–C": 0.953, "Molière": 1.013}, "formulas'_errors_in_%_of_r²SCAN's_distance": {"ZBL": 3.6, "Kr–C": -2.8, "Molière": 3.4}, "of_the_methods_but_Hartree–Fock": {"spread_in_%_of_r²SCAN's_distance": 0.4, "against_ZBL": "all stop the atoms closer together"}}, {"energy_eV": 1000, "distance_Å": {"r²SCAN": 0.738, "LDA": 0.737, "PBE0": 0.738, "ωB97M-V": 0.738, "Hartree–Fock": 0.739, "ZBL": 0.757, "Kr–C": 0.717, "Molière": 0.777}, "formulas'_errors_in_%_of_r²SCAN's_distance": {"ZBL": 2.6, "Kr–C": -2.9, "Molière": 5.2}, "of_the_methods_but_Hartree–Fock": {"spread_in_%_of_r²SCAN's_distance": 0.2, "against_ZBL": "all stop the atoms closer together"}}, {"energy_eV": 3000, "distance_Å": {"r²SCAN": 0.539, "LDA": 0.538, "PBE0": 0.539, "ωB97M-V": 0.539, "Hartree–Fock": 0.539, "ZBL": 0.556, "Kr–C": 0.529, "Molière": 0.576}, "formulas'_errors_in_%_of_r²SCAN's_distance": {"ZBL": 3.2, "Kr–C": -1.8, "Molière": 6.9}, "of_the_methods_but_Hartree–Fock": {"spread_in_%_of_r²SCAN's_distance": 0.1, "against_ZBL": "all stop the atoms closer together"}}]}, "momentum_transfer_cross_section": {"about": "The classical scattering integral of 1 − cos θ over the impact area, at that energy in the centre-of-mass frame, by our own quadrature. A calculated curve counts only where it's positive, so the pair's attraction is left out. The nuclear stopping is the energy that the moving atom loses to one at rest, integrated over the impact area, and so is that area times half its loss in a head-on collision. It's for the elements' mean masses, and leaves out electronic stopping.", "values": [{"energy_eV": 100, "area_Å²": {"r²SCAN": 5.49, "LDA": 5.41, "PBE0": 5.48, "ωB97M-V": 5.48, "Hartree–Fock": 5.61, "MP2": 5.48, "CCSD(T)": 5.51, "ZBL": 5.98, "Kr–C": 5.0, "Molière": 5.39}, "formulas'_errors_in_%_of_r²SCAN's_area": {"ZBL": 8.7, "Kr–C": -9.0, "Molière": -2.0}, "nuclear_stopping": {"Mo on Hg": {"energy_in_the_laboratory_eV": 148, "eV_Å²": {"r²SCAN": 356.0, "ZBL": 387.0}}, "Hg on Mo": {"energy_in_the_laboratory_eV": 309, "eV_Å²": {"r²SCAN": 743.0, "ZBL": 808.0}}}}, {"energy_eV": 300, "area_Å²": {"r²SCAN": 3.52, "LDA": 3.49, "PBE0": 3.51, "ωB97M-V": 3.51, "Hartree–Fock": 3.53, "MP2": 3.51, "CCSD(T)": 3.52, "ZBL": 3.79, "Kr–C": 3.31, "Molière": 3.69}, "formulas'_errors_in_%_of_r²SCAN's_area": {"ZBL": 7.7, "Kr–C": -6.0, "Molière": 4.8}, "nuclear_stopping": {"Mo on Hg": {"energy_in_the_laboratory_eV": 444, "eV_Å²": {"r²SCAN": 683.0, "ZBL": 735.0}}, "Hg on Mo": {"energy_in_the_laboratory_eV": 927, "eV_Å²": {"r²SCAN": 1430.0, "ZBL": 1540.0}}}}, {"energy_eV": 1000, "area_Å²": {"r²SCAN": 2.05, "LDA": 2.04, "PBE0": 2.05, "ωB97M-V": 2.05, "Hartree–Fock": 2.05, "ZBL": 2.17, "Kr–C": 1.94, "Molière": 2.25}, "formulas'_errors_in_%_of_r²SCAN's_area": {"ZBL": 5.8, "Kr–C": -5.5, "Molière": 9.7}, "nuclear_stopping": {"Mo on Hg": {"energy_in_the_laboratory_eV": 1478, "eV_Å²": {"r²SCAN": 1330.0, "ZBL": 1400.0}}, "Hg on Mo": {"energy_in_the_laboratory_eV": 3091, "eV_Å²": {"r²SCAN": 2770.0, "ZBL": 2930.0}}}}, {"energy_eV": 3000, "area_Å²": {"r²SCAN": 1.15, "LDA": 1.14, "PBE0": 1.14, "ωB97M-V": 1.15, "Hartree–Fock": 1.15, "ZBL": 1.21, "Kr–C": 1.09, "Molière": 1.3}, "formulas'_errors_in_%_of_r²SCAN's_area": {"ZBL": 5.6, "Kr–C": -4.6, "Molière": 13.2}, "nuclear_stopping": {"Mo on Hg": {"energy_in_the_laboratory_eV": 4435, "eV_Å²": {"r²SCAN": 2220.0, "ZBL": 2350.0}}, "Hg on Mo": {"energy_in_the_laboratory_eV": 9272, "eV_Å²": {"r²SCAN": 4650.0, "ZBL": 4910.0}}}}]}, "electronic_states": {"about": "In r²SCAN. The screening is the energy as a share of the bare nuclei's repulsion. The spin is the excess of electrons with one spin over those with the other, or 2S. Where S² is well over S(S + 1), the determinant mixes several spin states, and its spin needn't be the true ground state's. Other methods' spins are given where their lowest configuration's differs. A dipole is positive if the second atom's end is. The next configuration's energy is over the lowest's, and is given only where one that was run lies within 1 eV. It has to differ in its numbers of σ, π, δ or φ electrons, or of doubly filled orbitals.", "values": [{"distance_Å": 0.4, "screening": 0.0636, "electrons": "42 σ, 50 π, 24 δ, 6 φ", "spin": 4, "S²": 6.02, "highest_filled_level_eV": -3.56, "dipole_D": -4.54, "next_configuration_eV": 0.41, "starts_tried": 24}, {"distance_Å": 0.45, "screening": 0.0499, "electrons": "43 σ, 50 π, 24 δ, 5 φ", "spin": 4, "S²": 6.0, "highest_filled_level_eV": -3.36, "dipole_D": -1.18, "next_configuration_eV": 0.7, "starts_tried": 24}, {"distance_Å": 0.5, "screening": 0.0395, "electrons": "43 σ, 51 π, 24 δ, 4 φ", "spin": 2, "S²": 2.06, "highest_filled_level_eV": -3.62, "dipole_D": -3.43, "next_configuration_eV": 0.24, "starts_tried": 21}, {"distance_Å": 0.6, "screening": 0.026, "electrons": "44 σ, 50 π, 24 δ, 4 φ", "spin": 2, "S²": 2.02, "highest_filled_level_eV": -3.73, "dipole_D": -6.06, "next_configuration_eV": 0.34, "starts_tried": 21}, {"distance_Å": 0.7, "screening": 0.0177, "electrons": "44 σ, 51 π, 23 δ, 4 φ", "spin": 2, "S²": 2.02, "highest_filled_level_eV": -4.1, "dipole_D": -5.29, "spin_in_other_methods": {"Hartree–Fock": 4}, "next_configuration_eV": 0.08, "starts_tried": 22}, {"distance_Å": 0.8, "screening": 0.012, "electrons": "44 σ, 51 π, 23 δ, 4 φ", "spin": 2, "S²": 2.04, "highest_filled_level_eV": -3.87, "dipole_D": -4.66, "spin_in_other_methods": {"Hartree–Fock": 4}, "next_configuration_eV": 0.05, "starts_tried": 25}, {"distance_Å": 0.9, "screening": 0.00819, "electrons": "45 σ, 50 π, 23 δ, 4 φ", "spin": 4, "S²": 6.01, "highest_filled_level_eV": -4.07, "dipole_D": -0.16, "spin_in_other_methods": {"LDA": 2, "PBE0": 2, "ωB97M-V": 2}, "next_configuration_eV": 0.06, "starts_tried": 21}, {"distance_Å": 1.0, "screening": 0.00566, "electrons": "44 σ, 50 π, 24 δ, 4 φ", "spin": 2, "S²": 2.02, "highest_filled_level_eV": -3.09, "dipole_D": -3.95, "spin_in_other_methods": {"Hartree–Fock": 4}, "next_configuration_eV": 0.14, "starts_tried": 21}, {"distance_Å": 1.1, "screening": 0.00398, "electrons": "44 σ, 50 π, 24 δ, 4 φ", "spin": 2, "S²": 2.01, "highest_filled_level_eV": -3.38, "dipole_D": -4.25, "spin_in_other_methods": {"Hartree–Fock": 4}, "next_configuration_eV": 0.22, "starts_tried": 21}, {"distance_Å": 1.2, "screening": 0.00284, "electrons": "44 σ, 50 π, 24 δ, 4 φ", "spin": 2, "S²": 2.01, "highest_filled_level_eV": -3.55, "dipole_D": -4.56, "spin_in_other_methods": {"Hartree–Fock": 4}, "next_configuration_eV": 0.14, "starts_tried": 23}, {"distance_Å": 1.3, "screening": 0.00205, "electrons": "45 σ, 50 π, 23 δ, 4 φ", "spin": 4, "S²": 6.01, "highest_filled_level_eV": -4.48, "dipole_D": -1.27, "spin_in_other_methods": {"LDA": 2, "PBE0": 2, "ωB97M-V": 2, "MP2": 2, "CCSD(T)": 2}, "next_configuration_eV": 0.13, "starts_tried": 23}, {"distance_Å": 1.4, "screening": 0.0015, "electrons": "45 σ, 50 π, 23 δ, 4 φ", "spin": 4, "S²": 6.01, "highest_filled_level_eV": -4.37, "dipole_D": -1.22, "spin_in_other_methods": {"ωB97M-V": 2}, "next_configuration_eV": 0.57, "starts_tried": 23}, {"distance_Å": 1.5, "screening": 0.0011, "electrons": "45 σ, 50 π, 23 δ, 4 φ", "spin": 4, "S²": 6.01, "highest_filled_level_eV": -3.93, "dipole_D": -0.85, "spin_in_other_methods": {"Hartree–Fock": 6}, "next_configuration_eV": 0.29, "starts_tried": 24}, {"distance_Å": 1.6, "screening": 0.000804, "electrons": "45 σ, 51 π, 22 δ, 4 φ", "spin": 4, "S²": 6.25, "highest_filled_level_eV": -3.52, "dipole_D": -1.97, "spin_in_other_methods": {"Hartree–Fock": 6}, "next_configuration_eV": 0.23, "starts_tried": 23}, {"distance_Å": 1.8, "screening": 0.000422, "electrons": "46 σ, 50 π, 22 δ, 4 φ", "spin": 6, "S²": 12.01, "highest_filled_level_eV": -3.45, "dipole_D": -0.01, "spin_in_other_methods": {"LDA": 4, "ωB97M-V": 4}, "next_configuration_eV": 0.03, "starts_tried": 19}, {"distance_Å": 2.0, "screening": 0.000202, "electrons": "46 σ, 50 π, 22 δ, 4 φ", "spin": 6, "S²": 12.01, "highest_filled_level_eV": -3.78, "dipole_D": -0.08, "next_configuration_eV": 0.59, "starts_tried": 17}, {"distance_Å": 2.2, "screening": 8.41e-05, "electrons": "46 σ, 50 π, 22 δ, 4 φ", "spin": 6, "S²": 12.01, "highest_filled_level_eV": -4.01, "dipole_D": -0.14, "starts_tried": 17}, {"distance_Å": 2.4, "screening": 2.36e-05, "electrons": "46 σ, 50 π, 22 δ, 4 φ", "spin": 6, "S²": 12.01, "highest_filled_level_eV": -4.17, "dipole_D": -0.17, "starts_tried": 17}, {"distance_Å": 2.6, "screening": -5.04e-06, "electrons": "46 σ, 50 π, 22 δ, 4 φ", "spin": 6, "S²": 12.01, "highest_filled_level_eV": -4.3, "dipole_D": -0.16, "starts_tried": 17}, {"distance_Å": 2.8, "screening": -1.66e-05, "electrons": "46 σ, 50 π, 22 δ, 4 φ", "spin": 6, "S²": 12.01, "highest_filled_level_eV": -4.42, "dipole_D": -0.13, "starts_tried": 18}]}, "convergence_with_the_basis": [{"distance_Å": 0.5, "r²SCAN_eV": {"double_zeta": 3850.9, "triple_zeta": 3823.6, "quadruple_zeta": 3815.9}, "triple_over_quadruple_in_%": 0.2}, {"distance_Å": 1.0, "r²SCAN_eV": {"double_zeta": 277.1, "triple_zeta": 273.7, "quadruple_zeta": 271.7}, "triple_over_quadruple_in_%": 0.8}, {"distance_Å": 1.5, "r²SCAN_eV": {"double_zeta": 36.21, "triple_zeta": 35.41, "quadruple_zeta": 35.16}, "triple_over_quadruple_in_%": 0.7}, {"distance_Å": 2.2, "r²SCAN_eV": {"double_zeta": 1.907, "triple_zeta": 1.85, "quadruple_zeta": 1.838}, "triple_over_quadruple_in_%": 0.6}], "against_VASP": {"about": "How close VASP's PAW files can come. These are other runs than those above: r²SCAN without spin and with Fermi smearing of 0.3 eV, for the pair and its atoms, so that both codes treat spin and occupations alike. The values are free energies. VASP had its PBE-made files, a cubic box of 11 Å and the stated cutoff. Its error is against PySCF with all electrons, and includes those of its frozen cores, its overlapping spheres, its cutoff and its box, and that of PySCF's basis. The box's reached 3.5% in tests with Cs, at 3 eV. VASP's error is given as a percentage only where the all-electron repulsion is over 3 eV. A null is a run that didn't converge or finish, as VASP's may not where its spheres overlap far.", "values": [{"distance_Å": 1.1, "all_electrons_eV": 171.0, "VASP_eV": {"Mo and Hg at 400 eV": 98.44, "Mo_pv and Hg at 400 eV": 153.5, "Mo_sv_GW and Hg_sv_GW at 900 eV": 186.2}, "error_in_%": {"Mo and Hg at 400 eV": -42.4, "Mo_pv and Hg at 400 eV": -10.2, "Mo_sv_GW and Hg_sv_GW at 900 eV": 8.9}}, {"distance_Å": 1.2, "all_electrons_eV": 110.5, "VASP_eV": {"Mo and Hg at 400 eV": 68.38, "Mo_pv and Hg at 400 eV": 103.0, "Mo_sv_GW and Hg_sv_GW at 900 eV": 118.9}, "error_in_%": {"Mo and Hg at 400 eV": -38.1, "Mo_pv and Hg at 400 eV": -6.8, "Mo_sv_GW and Hg_sv_GW at 900 eV": 7.6}}, {"distance_Å": 1.3, "all_electrons_eV": 72.42, "VASP_eV": {"Mo and Hg at 400 eV": 48.64, "Mo_pv and Hg at 400 eV": 68.8, "Mo_sv_GW and Hg_sv_GW at 900 eV": 76.69}, "error_in_%": {"Mo and Hg at 400 eV": -32.8, "Mo_pv and Hg at 400 eV": -5.0, "Mo_sv_GW and Hg_sv_GW at 900 eV": 5.9}}, {"distance_Å": 1.4, "all_electrons_eV": 47.95, "VASP_eV": {"Mo and Hg at 400 eV": 35.31, "Mo_pv and Hg at 400 eV": 45.99, "Mo_sv_GW and Hg_sv_GW at 900 eV": 49.84}, "error_in_%": {"Mo and Hg at 400 eV": -26.4, "Mo_pv and Hg at 400 eV": -4.1, "Mo_sv_GW and Hg_sv_GW at 900 eV": 3.9}}, {"distance_Å": 1.5, "all_electrons_eV": 31.86, "VASP_eV": {"Mo and Hg at 400 eV": 25.62, "Mo_pv and Hg at 400 eV": 30.86, "Mo_sv_GW and Hg_sv_GW at 900 eV": 32.56}, "error_in_%": {"Mo and Hg at 400 eV": -19.6, "Mo_pv and Hg at 400 eV": -3.1, "Mo_sv_GW and Hg_sv_GW at 900 eV": 2.2}}, {"distance_Å": 1.6, "all_electrons_eV": 21.05, "VASP_eV": {"Mo and Hg at 400 eV": 18.17, "Mo_pv and Hg at 400 eV": 20.72, "Mo_sv_GW and Hg_sv_GW at 900 eV": 21.31}, "error_in_%": {"Mo and Hg at 400 eV": -13.7, "Mo_pv and Hg at 400 eV": -1.6, "Mo_sv_GW and Hg_sv_GW at 900 eV": 1.2}}, {"distance_Å": 1.8, "all_electrons_eV": 8.688, "VASP_eV": {"Mo and Hg at 400 eV": 8.233, "Mo_pv and Hg at 400 eV": 8.948, "Mo_sv_GW and Hg_sv_GW at 900 eV": 8.777}, "error_in_%": {"Mo and Hg at 400 eV": -5.2, "Mo_pv and Hg at 400 eV": 3.0, "Mo_sv_GW and Hg_sv_GW at 900 eV": 1.0}}, {"distance_Å": 2.0, "all_electrons_eV": 2.966, "VASP_eV": {"Mo and Hg at 400 eV": 3.029, "Mo_pv and Hg at 400 eV": 3.241, "Mo_sv_GW and Hg_sv_GW at 900 eV": 3.015}}, {"distance_Å": 2.2, "all_electrons_eV": 0.455, "VASP_eV": {"Mo and Hg at 400 eV": 0.565, "Mo_pv and Hg at 400 eV": 0.609, "Mo_sv_GW and Hg_sv_GW at 900 eV": 0.488}}, {"distance_Å": 2.4, "all_electrons_eV": -0.527, "VASP_eV": {"Mo and Hg at 400 eV": -0.453, "Mo_pv and Hg at 400 eV": -0.442, "Mo_sv_GW and Hg_sv_GW at 900 eV": -0.498}}]}, "run_times": ["a free atom's levels in PySCF, in r²SCAN and then Hartree–Fock, to choose its frozen core, 2 runs (1 atoms): 8 to 10 s each on 16 vCPUs (AMD EPYC).", "all-electron runs of a free atom in PySCF: a search of its configurations in r²SCAN, and then LDA, PBE0, ωB97M-V, Hartree–Fock, MP2 and CCSD(T), 2 runs (1 atoms): 48 to 251 s each on 16 vCPUs (Intel Xeon).", "all-electron runs of the pair at each distance in PySCF: a search of its configurations in r²SCAN, and then LDA, PBE0, ωB97M-V, Hartree–Fock, MP2 and CCSD(T) (2 atoms): 12,756 s on 32 vCPUs (Intel Xeon).", "a search of the pair's configurations, in all-electron Hartree–Fock in PySCF (2 atoms): 5,276 s on 32 vCPUs (Intel Xeon).", "all-electron runs of a free atom in PySCF, from each high-spin filling of its s and d orbitals: r²SCAN, LDA, PBE0, ωB97M-V, Hartree–Fock, MP2 and CCSD(T) (1 atoms): 195 s on 16 vCPUs (Intel Xeon).", "all-electron r²SCAN single points without spin in PySCF, of the pair and its atoms (2 atoms): 498 s on 16 vCPUs (Intel Xeon)."]}